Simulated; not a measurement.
{"formula": "Ca2PdAg6", "space_group": "C2/m", "property": "relaxed structure and formation energy", "method": {"name": "r²SCAN", "program": "dft", "known_error": "On alloys and other crystals with few anions or none in our tests, it missed measured formation enthalpies by 0.05 eV per atom and volumes by 1.5% on average. Its competing phases and elements may have used any of our builds. Put on one zero, their energies agreed within 0.13 meV per atom in nine of ten, but about one magnetic run in fifty ended in another state."}, "notes": ["A learned potential took the relaxation's first steps, and DFT finished it. No distortion of lower symmetry was looked for, except any that an order of spins or orbitals brings, so the crystal may be unstable against one.", "The hull is built from a list of measured and predicted phases of these elements, in the same method. Most of those were relaxed by a learned potential and then loosely by DFT, which in a few left the potential's cell as it was.", "In our tests the cohesive energies of 22 transition metals missed by 0.4 eV per atom on average, and a compound carries its elements' errors in proportion.", "The states at the Fermi level are averaged over about 0.1 eV.", "A label such as Ag1 counts that element's sites, in the structure's order.", "The formation energy is relative to fcc Ca, fcc Pd (ferromagnetic in r²SCAN, unlike the real metal; the moments lower that metal by about 10 meV per Pd atom) and fcc Ag.", "Our list of phases has no other structure of this formula, so none was compared."], "values": {"formation_energy_eV_per_atom": -0.194, "energy_above_hull_meV_per_atom": 89, "cohesive_energy_eV_per_atom": 3.03, "band_gap_eV": 0.0, "states_at_fermi_level_per_eV_per_atom": 0.33, "unenhanced_sommerfeld_coefficient_mJ_per_K2_per_mol_of_atoms": 0.79, "density_g_per_cm3": 7.65, "volume_Å3_per_atom": 20.1, "magnetic_order": "none", "dimensions_of_bonding": 3, "is_polar": false, "nearest_neighbours_Å": {"Pd–Ag": 2.67, "Ag–Ag": 2.82, "Ca–Pd": 2.92}, "neighbours": {"Ca": "2 Pd at 2.92 Å, 9 Ag at 3.01 to 3.58 Å and 2 Ca at 3.41 and 3.63 Å", "Pd": "4 Ag (2 at 2.67 and 2 at 2.83 Å) and 4 Ca at 2.92 Å", "Ag1": "1 Pd at 2.67 Å, 6 Ag at 2.82 to 3.26 Å and 4 Ca (2 at 3.01 and 2 at 3.58 Å) [1 more Pd at 3.41 Å]", "Ag2": "1 Pd at 2.83 Å, 8 Ag at 2.88 to 3.26 Å and 3 Ca (1 at 3.09 and 2 at 3.11 Å) [anticuboctahedron]", "Ag3": "9 Ag at 2.82 to 3.11 Å and 2 Ca at 3.22 and 3.24 Å"}, "lowest_mixture_of_other_formulas": [{"formula": "Ca2Ag7", "space_group": "Cmcm", "share_of_atoms": 0.75, "formation_energy_eV_per_atom": -0.218, "structure_is_from": "the Materials Project"}, {"formula": "CaPd2", "space_group": "Fd-3m", "share_of_atoms": 0.167, "formation_energy_eV_per_atom": -0.716, "structure_is_from": "the Materials Project"}, {"formula": "Ag", "share_of_atoms": 0.083}], "energy_above_that_mixture_meV_per_atom": 89}, "structure": {"cell": {"a": 14.344, "b": 4.741, "c": 5.429, "beta": 101.46}, "sites": [["Ca", "4i", 0.4203, 0, 0.1951], ["Pd", "2a", 0, 0, 0], ["Ag", "4i", 0.0968, 0, 0.4742], ["Ag", "4i", 0.2006, 0, 0.0651], ["Ag", "4i", 0.296, 0, 0.6324]], "relaxed_in": "r²SCAN", "before_relaxation": {"source": "a calculated one from the Alexandria database", "space_group": "C2/m", "cell": {"a": 14.471, "b": 4.844, "c": 5.403, "beta": 102.07}, "sites": [["Ca", "4i", 0.4215, 0, 0.1929], ["Pd", "2a", 0, 0, 0], ["Ag", "4i", 0.0982, 0, 0.4862], ["Ag", "4i", 0.2006, 0, 0.0634], ["Ag", "4i", 0.2999, 0, 0.6303]]}}, "notes_on_the_results": {"notes": ["No lower state came from starting with parallel spins."]}, "run_times": {"relaxation_and_ground_state": ["The learned potential PET-MAD, first guess at the structure, which DFT may not use (9 atoms): 13 s on 4 vCPUs (Intel Xeon).", "r²SCAN single point, 2 runs (9 atoms): 7 s (192 k-points, light settings) and 14 s (60 k-points, spin-polarised) on 4 vCPUs (AMD EPYC).", "r²SCAN single point, 3 runs (9 atoms): from 7 s (192 k-points, spin-polarised, light settings) to 11 s (540 k-points) on 16 vCPUs (AMD EPYC), summing to 26 s.", "r²SCAN relaxation, 2 runs (9 atoms): 15 s (243 k-points, 6 steps) and 21 s (540 k-points, 5 steps) on 16 vCPUs (AMD EPYC).", "r²SCAN single point with band energies (9 atoms, 280 k-points, bands at 314 k-points): 12 s on 16 vCPUs (AMD EPYC).", "Together these used 22 vCPU-minutes."]}}